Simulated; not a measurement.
{"formula": "BaFeO3", "space_group": "Pm-3m", "property": "magnetic ordering temperature, exchange couplings and magnons", "method": {"name": "r²SCAN linear response, with a classical Monte Carlo", "program": "The DFT code and UppASD 6.0.2"}, "notes": ["The spins are turned slightly, with all the electrons free to relax, and the energy is mapped on E = −Σ J e·e over pairs of unit vectors, so a positive J favours parallel spins.", "The response leaves out the U with which the crystal was relaxed.", "The Curie–Weiss temperature is much rougher than an ordering temperature, and can have the wrong sign where couplings compete.", "A coupling's neighbours are the number of such pairs that an atom of its first site has, on average.", "The remaining notes are on the crystal's structure and ground state.", "r²SCAN+U can choose the wrong magnetic order, or give one to a crystal that really has none."], "caution": "Some of these results are doubtful; see the notes after them.", "values": {"curie_temperature_K": 378, "mean_field_temperature_K": 697, "curie_weiss_temperature_K": 697, "model_keeps_the_order": true, "magnon_bandwidth_meV": 211, "mean_spins_with_what_they_induce_μB": {"Fe": 4.0}, "chief_couplings": [{"pair": "Fe–Fe", "distance_Å": 3.96, "neighbours": 6, "J_meV": 38.4}, {"pair": "Fe–Fe", "distance_Å": 5.6, "neighbours": 12, "J_meV": -2.9}, {"pair": "Fe–Fe", "distance_Å": 8.86, "neighbours": 24, "J_meV": -0.38}, {"pair": "Fe–Fe", "distance_Å": 11.88, "neighbours": 6, "J_meV": -2.0}, {"pair": "Fe–Fe", "distance_Å": 11.88, "neighbours": 24, "J_meV": 0.0}]}, "measured": ["Measured: Curie temperature 111 K (cubic perovskite, field-induced ferromagnet, helical spin arrangement)."], "structure": {"cell": {"a": 3.962}, "sites": [["Ba", "1a", 0, 0, 0], ["Fe", "1b", 0.5, 0.5, 0.5], ["O", "3c", 0, 0.5, 0.5]], "relaxed_in": "r²SCAN+U (U = 2.5 eV on Fe)", "starting_structure": "a calculated one from the Materials Project"}, "ground_state": {"method": "r²SCAN+U", "program": "dft", "energy_above_hull_meV_per_atom": 48, "magnetic_order": "ferromagnetic"}, "notes_on_the_results": {"notes": ["An oxide or a halide without a gap is often a false metal, whose couplings can be far from the real crystal's.", "In this calculation it is a metal. The moment on O (0.16 μB) counts as induced, and not as a spin. Induced moments are by Hirshfeld's partitioning.", "All of one atom's couplings add up to: Fe +180 meV. The model fades them out between 12 and 24 Å, and each sum is of the faded ones, though the chief couplings are given whole.", "In the model this order is stable against every small turn, so no spiral, canting or other order lies lower.", "The magnons are from linear spin-wave theory without anisotropy, and the stiffness D of ħω = Dq² is 41 meV Å². That is an exchange stiffness A of 1.1 pJ/m. But the long waves depend too much on distant couplings for that to be given as a value. The higher magnons would be broadened by the electrons' spin flips.", "The response is on a k-mesh of 1,372 points, with a smearing of 0.1 eV.", "A metal's distant couplings converge slowly. In our test on 142 metals of up to 16 atoms, by the force theorem, a k-mesh 1.5 times as fine, with the couplings faded out by 36 Å, changed the mean-field temperature by a median 1%. It changed those stiffnesses and magnon speeds that we would give as values by a median 3%, and one in ten by over 14%, and it reversed the order's stability against small turns in 9 of the metals.", "The remaining notes are on the crystal's structure and ground state.", "The crystal lies 48 meV per atom above another structure of this formula, in space group R3m.", "The Fe ions lie on a symmetry axis and, by a rough count from the net moment, may have their d level partly filled, and no run started from a Jahn–Teller distortion that alternates from ion to ion. So r²SCAN+U could have missed a gap that needs such a distortion, or an order of the orbitals or charges.", "The crystal comes out as a metal with its U, which suits insulators: a U favours moments, and an order of charges or orbitals that would open a gap can be missed."]}, "run_times": {"this_property": ["r²SCAN single point (5 atoms, 256 k-points, spin-polarised, light settings): 6 s on 4 vCPUs (Intel Xeon).", "r²SCAN single point with exchange couplings (5 atoms, 1,372 k-points, spin-polarised): 2.4 min on 4 vCPUs (Intel Xeon).", "UppASD, classical Heisenberg Monte Carlo temperature scan with the model's ground state and spin waves (1 spin and 462 couplings per cell, supercells of some thousands of spins): 6.5 min on 2 vCPUs (AMD EPYC).", "Together these used 23 vCPU-minutes."]}}